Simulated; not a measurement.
{"formula": "K2TiO3", "space_group": "Cmcm", "property": "point defect", "of": {"defect": "Nb on Ti's site"}, "method": {"name": "DD-RSH-CAM supercell at one k-point, with the atoms held where r²SCAN left them after a search in PBEsol, and corrected for its size", "program": "VASP 6.6.1, with our DFT code for the band gap and the permittivities, and pydefect 0.10.1 for the correction", "known_error": "Seventeen donors' levels were 0.19 eV from measured ones on average, but the six deeper than 0.1 eV were 0.4 off and the worst 1.7."}, "notes": ["Charges from +1 to −1 were calculated, in a supercell of 72 atoms whose images lie 10.0 Å apart. There, at one mean-value k-point, away from Γ, VASP relaxed ten defect structures with PBEsol, and then, with r²SCAN, the best at each charge that the defect held. A relaxation stops, often at its first step in the second functional, once it is predicted to gain under 4 meV more in the first or 8 meV in the second, and that gain is counted. One that runs out of steps may have up to 50 meV left. The size correction (after Kumagai and Oba) uses a static permittivity of 7 to 24 by axis.", "Where Nb has a partly filled d or f shell, its levels are less sure, since its structures and spins come from semilocal functionals, and a hybrid too can misplace such a shell.", "Only the nearest neighbours are listed, so longer bonds may be left out.", "The remaining notes are on the crystal's structure and ground state.", "In a wide-gap oxide of Ti, V, Nb, Ta, Mo or W, the gap in r²SCAN is typically 0 to 15% below the measured edge of absorption, by our tests."], "caution": "Some of these results are doubtful; see the notes after them.", "values": {"host_band_gap_eV": 7.45, "stable_charges": [1, 0], "further_charges_may_be_stable": true, "transition_levels": [{"charges": "+1/0", "above_valence_band_eV": 5.2, "below_conduction_band_eV": 2.25}]}, "structure": {"cell": {"a": 10.029, "b": 6.955, "c": 5.446}, "sites": [["K", "8g", 0.1624, 0.1482, 0.25], ["Ti", "4c", 0, 0.5852, 0.25], ["O", "4c", 0, 0.8379, 0.25], ["O", "8e", 0.3737, 0, 0]], "relaxed_in": "r²SCAN", "starting_structure": "a calculated one from the Materials Project"}, "ground_state": {"method": "r²SCAN", "program": "our DFT code", "energy_above_hull_meV_per_atom": 0, "magnetic_order": "none"}, "notes_on_the_results": {"notes": ["VASP then ran DD-RSH-CAM on three of the defect's structures and on the perfect cell, with the atoms held. Those are the states that were stable in r²SCAN or might become so, with any other spin that lay lowest in PBEsol but that neither of the two could hold, and the hybrid hasn't tested any other charge. The valence-band top is the perfect cell's highest level, moved by r²SCAN's step from its k-point to the true top, and the gap of 7.5 eV is DD-RSH-CAM's by our DFT code. DD-RSH-CAM's share of exact exchange falls from 100% at short range to 32% at long range, which is the inverse of the crystal's electronic permittivity, and is half way between at 0.3 Å. Where a band edge is made of d levels whose shell isn't full, DD-RSH-CAM's gap can be far too wide: by 1 to 3 eV in the monoxides from MnO to NiO (Liu et al., 2020, J. Phys.: Condens. Matter 32, 015502). In our tests it is 0.7 eV too wide in TiO₂, whose shell is empty, and in LiCoO₂, whose cobalt has no moment, it is 6.5 eV where HSE06 gives 4.2.", "The study in r²SCAN has these doubts. At a charge of −1, but for the move of the conduction-band bottom to HSE06's, electrons are bound hardly more deeply than in the perfect crystal, if at all, and may lie on the host. So that charge isn't counted. Whether a charge more negative than 0 is stable isn't known, since that turns on an energy that this method can't give. The hybrid ran only on its structures, so a level beside a charge of −1 isn't settled here either.", "As the Fermi level rises through the gap, the defect's charge goes from +1 to 0. (+1/0) lies 5.20 eV above the valence-band top and 2.25 eV below the conduction-band bottom. No negative state was found to be stable in the gap (though the crossing (0/−1) lies only 0.07 eV inside the conduction band).", "Counting from the valence-band top, the study from r²SCAN's energies, in HSE06's gap of 5.2 eV, has (+1/0) at 3.98 eV; (0/−1) at 4.98 eV. That puts (+1/0) 1.21 eV and (0/−1) 0.22 eV below HSE06's conduction-band bottom. Not all of that study's levels are settled.", "At a charge of +1, it has 5 O at 1.83 to 1.98 Å, where Ti had 5 O at 1.76 to 1.95 Å. At a charge of 0, with one unpaired electron and 84% of the atoms' spin on one Nb, it has 5 O at 1.84 to 2.05 Å, where Ti had 5 O at 1.76 to 1.95 Å.", "At a charge of −1, DD-RSH-CAM leaves a force of 1.7 eV/Å, net of any in the perfect cell, on an atom of a localised state that misses being stable by 0.07 eV, so that state might gain up to some tenths of an eV by relaxing."]}, "run_times": {"this_property": ["Our DFT code, r²SCAN DFPT permittivity and Born charges with their ground state (12 atoms, 75 k-points, further k-points of its own for the field's response): 9 s on 16 vCPUs (AMD EPYC).", "Our DFT code, RPA@r²SCAN dielectric matrix at one q-point with its ground state (12 atoms, 4 k-points, 792 empty bands, 150 eV screening cutoff): 13 s on 16 vCPUs (AMD EPYC).", "Our DFT code, DD-RSH-CAM single point (12 atoms, 36 k-points): 18 s on 16 vCPUs (AMD EPYC).", "Our DFT code, DD-RSH-CAM's screened stand-in single point with band energies (12 atoms, 36 k-points, bands at 2 k-points): 49 s on 16 vCPUs (Intel Xeon).", "Our DFT code, r²SCAN single point (12 atoms, 75 k-points): 8 s on 4 vCPUs (AMD EPYC).", "Our DFT code, HSE06 single point with band energies (12 atoms, 36 k-points, bands at 2 k-points): 36 s on 16 vCPUs (AMD EPYC).", "Our DFT code, r²SCAN single point with band energies (12 atoms, 90 k-points, bands at 4 k-points): 8 s on 4 vCPUs (AMD EPYC).", "Our DFT code, r²SCAN DFPT Γ-point phonons, permittivity and Born charges with their ground state (12 atoms, 75 k-points, further k-points of its own for the field's response): 27 s on 16 vCPUs (AMD EPYC).", "pydefect, finite-size charge corrections, 12 runs: 2 to 4 s each on 4 vCPUs, summing to 32 s.", "Its runs, timed or not, include those on the perfect crystal, and the semilocal search for the defect's structures."]}}